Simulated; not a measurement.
{"formula": "Si", "crystal": "Si", "space_group": "Fd-3m", "property": "how much a point defect lowers the lattice thermal conductivity", "of": {"defect": "Ca on Si's site", "site": "8a (0.125, 0.125, 0.125)", "charge": -1, "unpaired_electrons": 1, "masses_amu": {"Ca": 40.1, "Si": 28.1}, "1e20_per_cm3_as_percent_of_the_atoms": 0.2}, "method": {"programs": "VASP 6.6.1, with our own scripts for the relaxations and force constants", "steps": ["The defect's spin and starting structure were taken from a separate search of ours in VASP, among several structures. By that search's energies in r²SCAN, set against HSE06's band edges, this is its stable charge for Fermi levels from 0.68 to 1.05 eV above the valence-band top, in a gap of 1.14 eV.", "The aim was to relax it in r²SCAN in supercells of 64 and 216 sites, and in HSE06 and PBEsol in 64, in a uniform background charge, and to take its force constants from moving the nearby atoms by ±0.02 Å, for its scattering of phonons. The runs have a cutoff of 420 eV and one k-point, away from Γ, but for r²SCAN's relaxation in the small supercell, which has 4 symmetric ones."], "sites_in_the_supercells": {"small": 64, "large": 216}}, "no_result": "Relaxed in r²SCAN, in the small supercell with 4 symmetric k-points, its highest filled level reaches the lowest empty one of that spin. Its vibrations would then mix those levels, which force constants don't describe.", "structure": {"host": {"cell_in_Å": {"r²SCAN": {"a": 5.44}, "HSE06": {"a": 5.432}, "PBEsol": {"a": 5.436}}, "sites_in_r²SCAN": [["Si", "8a", 0.125, 0.125, 0.125]], "origin_choice": 2, "starting_structure": "a measured one from the Crystallography Open Database"}}, "notes": ["VASP prints its BRMIX warning once in a charged cell's first, rough run, since that starts from neutral atoms' density. That one is harmless."], "run_times": ["r²SCAN relaxation in VASP (64 atoms): 912 s on 32 vCPUs (Intel Xeon)."]}